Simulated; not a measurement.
{"formula": "CsBi4Te6", "space_group": "C2/m", "property": "a calculation that gave no result", "of": "the gap in a hybrid whose exact exchange follows the crystal's screening at every distance", "method": {"name": "a range-separated dielectric-dependent hybrid, starting from the crystal as relaxed in HSE06", "program": "dft", "in_general": "DD-RSH-CAM (Chen et al., 2018, Phys. Rev. Materials 2, 073803) has full exact exchange at short range, and at long range a share 1/ε∞, by r²SCAN. Elements beyond Ni bring spin–orbit coupling, except beside some lanthanides. Zero-point motion is omitted. On 37 semiconductors without O or Cu, at measured cells, its mean error was 0.16 eV, and plain HSE06's 0.22. Many oxides' gaps are 0.5 to 1 eV too wide. The DFT code gives the permittivity, the screening and the levels. Our own scripts fit the range, and find the band edges, taking levels between the k-mesh's points from a like hybrid of shorter range."}, "notes": ["Its times may leave out other runs that it had begun."], "structure": {"cell": {"a": 52.313, "b": 4.409, "c": 14.696, "beta": 100.27}, "sites": [["Cs", "4i", 0.0563, 0, 0.0222], ["Cs", "4i", 0.3127, 0, 0.9842], ["Bi", "4i", 0.0156, 0, 0.3012], ["Bi", "4i", 0.0411, 0, 0.6427], ["Bi", "4i", 0.1371, 0, 0.2607], ["Bi", "4i", 0.164, 0, 0.5954], ["Bi", "4i", 0.2651, 0, 0.2445], ["Bi", "4i", 0.2868, 0, 0.5853], ["Bi", "4i", 0.3855, 0, 0.2173], ["Bi", "4i", 0.4095, 0, 0.5511], ["Te", "4i", 0.0828, 0, 0.3006], ["Te", "4i", 0.1067, 0, 0.6071], ["Te", "4i", 0.1233, 0, 0.9214], ["Te", "4i", 0.2039, 0, 0.2663], ["Te", "4i", 0.2253, 0, 0.5769], ["Te", "4i", 0.2397, 0, 0.8939], ["Te", "4i", 0.3242, 0, 0.2584], ["Te", "4i", 0.3449, 0, 0.5653], ["Te", "4i", 0.3754, 0, 0.8762], ["Te", "4i", 0.4421, 0, 0.2161], ["Te", "4i", 0.4651, 0, 0.5268], ["Te", "4i", 0.4909, 0, 0.8397]], "relaxed_in": "HSE06", "starting_structure": "a measured one from the Crystallography Open Database"}, "notes_on_the_results": {"notes": ["The permittivity in r²SCAN didn't converge, so there is no share of exact exchange to take from it. Its last run gave 19.4 on average, which can't be trusted."]}, "run_times": {"this_calculation": ["r²SCAN single point, 2 runs (44 atoms): 21 s (10 k-points) and 47 s (40 k-points) on 16 vCPUs (AMD EPYC).", "r²SCAN single point with band energies, 3 runs (44 atoms, 40 k-points): from 58 s (bands at 30 k-points) to 1.7 min (bands at 37 k-points) on 16 vCPUs (AMD EPYC), summing to 3.9 min.", "r²SCAN DFPT permittivity and Born charges with their ground state (44 atoms, 40 k-points, 160-point k-mesh for the field's response in a reduced basis): 53 min on 32 vCPUs (AMD EPYC).", "Together these used 30 vCPU-hours."]}}